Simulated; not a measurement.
{"material": "amorphous Al₁O₀.₆N₀.₆ on Si", "family": "amorphous insulators on silicon, germanium and other cubic channels", "design": {"channel": "Si", "host": "Al", "guest": null, "share": 0.1, "nitrogen": 0.5}, "what": "one periodic stack of amorphous Al₁O₀.₆N₀.₆ and Si(001), with two interfaces", "formula": "Al71N49O49Si88", "method": "A stack is periodic, with two abrupt interfaces on Si(001), and has no native oxide, interlayer, hydrogen or fixed charge. The insulator has just enough extra anions to take the electrons of the faces' cut bonds. The insulator was melted and quenched between the faces by the learned potential PET-MAD, with every mass set to 25 u, under restraints that keep the channel whole, its back bonds free of anions, the anions apart and the film unpolarised. Then r²SCAN relaxed it for up to about eight steps at one k-point, with the channel's inner planes held, and lined up the two sides by the potentials at their atoms. The insulator's edges are medians over 6 cells of the glass alone, which PET-MAD quenched and r²SCAN relaxed. They are from PBE0 with 1/ε∞ of exact exchange, in one snapshot of PET-MAD's zero-point and 300 K vibrations. The channel's edges are HSE06's at r²SCAN's lattice, with the valence edge raised as spin–orbit coupling raises r²SCAN's. The code is our DFT code, but for the channel's lattice and spin–orbit shift and the glass's ε∞, which are VASP's.", "check_against_measurements": {"summary": "This method failed its check, against internal photoemission from one group on 12 channels and photoemission from seven groups on silicon. Between channels, a change in the insulator's conduction edge over the channel's valence edge was 0.68 eV off (root mean square), where 0.5 was allowed and predicting no change gives 0.70. A change of insulator was 0.69 eV off for electrons, against 0.64, and 0.87 for holes, against 0.92. Without silica, both were about twice as far off as predicting no change. Against internal photoemission, the conduction edges of insulators other than silica lay 0.5 eV too low on silicon, on average, and 0.5 eV too high on germanium. Barriers for holes were 0.7 eV too high on average, and Al₂O₃'s and HfO₂'s on silicon 0.9 to 2.3 eV too high. Nine of the alloy channels weren't compared, SiGe among them. The channel's gap, which the barrier for electrons subtracts, is unchecked, as are the density, the permittivity and the bonds.", "properties": {}}, "caveats": ["The potential feels no long-range field, and it sets where the ions near the interface end up, and so the interface's dipole. Melting eight pairs again in r²SCAN moved their mean barriers by up to 0.7 eV, and the standard errors leave that out.", "A stack has a gap if r²SCAN gives it over 0.3 eV at its one k-point. The others are averaged in, and the mean is unsound if they are the majority.", "By our own rule, a cell is partly crystallised if its cations' strongest Bragg peak is over half a perfect crystal's. Glassy ones have 0.15 to 0.4 of it, and some lie between.", "The hybrid's gaps of these glasses can miss those of real films by about 2 eV either way. Silica's is 9.9 eV against a measured 8.9 (Afanas'ev and Stesmans, 2000)."], "why_null": "On silicon, melts by this potential put the conduction edges of Al₂O₃, AlN and ZrO₂ 0.9 to 1.7 eV below those from internal photoemission, so such melts' barriers are left null where the cations are mostly Al or mostly Zr.", "against_photoemission": "This very pair wasn't compared. In the check's Al₂O₃ on Si, the insulator's conduction edge over the channel's valence edge is 1.37 eV below the median of 4 series of measurements (whose values span 0.6 eV), and the barrier for holes is 1.87 eV above the median of 6 series of measurements (whose values span 1.0 eV). In the check's AlN on Si, the insulator's conduction edge over the channel's valence edge is 1.70 eV below one group's measured value, and the barrier for holes is 0.53 eV below what follows from that group's gap of the insulator. Nitrogen moves the valence edge, and this design may miss by another amount.", "this_stack": {"electron_barrier_ev": null, "hole_barrier_ev": null, "r2scan_gap_at_one_k_point_ev": 0.625}, "mean_of_all_stacks": {"electron_barrier_ev": null, "hole_barrier_ev": null, "percent_with_a_gap": 70.0}, "partly_crystallised": false, "strongest_bragg_peak_of_the_cations": 0.16, "mean_atom_of_the_channel_faces": {"bonds_to_insulator_anions": 2.0, "bonds_to_insulator_cations": 0.375, "bonds_along_the_face": 0.0, "share_with_under_four_bonds": 0.0}, "largest_force_left_ev_angstrom": 0.062, "quench_ps": 13.8, "structure_from_learned_potential": {"lattice_angstrom": [[10.88, 0.0, 0.0], [0.0, 10.88, 0.0], [0.0, 0.0, 32.987]], "sites_fractional": [["Si", 0.9854, 0.9747, 0.4175], ["Si", 0.2589, 0.2881, 0.4078], ["Si", 0.9684, 0.489, 0.4109], ["Si", 0.2712, 0.7863, 0.4152], ["Si", 0.4758, 0.0015, 0.4188], ["Si", 0.7563, 0.269, 0.4091], ["Si", 0.4592, 0.4971, 0.4201], ["Si", 0.7717, 0.7679, 0.4155], ["Si", 0.1161, 0.3892, 0.3684], ["Si", 0.3716, 0.1339, 0.3726], ["Si", 0.1248, 0.8803, 0.3724], ["Si", 0.3716, 0.6366, 0.3738], ["Si", 0.6126, 0.3886, 0.3745], ["Si", 0.8769, 0.123, 0.374], ["Si", 0.6252, 0.8854, 0.3772], ["Si", 0.871, 0.6341, 0.3696], ["Si", 0.9995, 0.2482, 0.3305], ["Si", 0.2504, 0.0045, 0.3308], ["Si", 0.0036, 0.7523, 0.33], ["Si", 0.2521, 0.508, 0.3301], ["Si", 0.4998, 0.255, 0.3312], ["Si", 0.75, 0.0006, 0.3319], ["Si", 0.5052, 0.7559, 0.3327], ["Si", 0.7456, 0.5028, 0.3309], ["Si", 0.125, 0.125, 0.2886], ["Si", 0.375, 0.375, 0.2886], ["Si", 0.125, 0.625, 0.2886], ["Si", 0.375, 0.875, 0.2886], ["Si", 0.625, 0.125, 0.2886], ["Si", 0.875, 0.375, 0.2886], ["Si", 0.625, 0.625, 0.2886], ["Si", 0.875, 0.875, 0.2886], ["Si", 0.0, 0.0, 0.2474], ["Si", 0.25, 0.25, 0.2474], ["Si", 0.0, 0.5, 0.2474], ["Si", 0.25, 0.75, 0.2474], ["Si", 0.5, 0.0, 0.2474], ["Si", 0.75, 0.25, 0.2474], ["Si", 0.5, 0.5, 0.2474], ["Si", 0.75, 0.75, 0.2474], ["Si", 0.125, 0.375, 0.2061], ["Si", 0.375, 0.125, 0.2061], ["Si", 0.125, 0.875, 0.2061], ["Si", 0.375, 0.625, 0.2061], ["Si", 0.625, 0.375, 0.2061], ["Si", 0.875, 0.125, 0.2061], ["Si", 0.625, 0.875, 0.2061], ["Si", 0.875, 0.625, 0.2061], ["Si", 0.0, 0.25, 0.1649], ["Si", 0.25, 0.0, 0.1649], ["Si", 0.0, 0.75, 0.1649], ["Si", 0.25, 0.5, 0.1649], ["Si", 0.5, 0.25, 0.1649], ["Si", 0.75, 0.0, 0.1649], ["Si", 0.5, 0.75, 0.1649], ["Si", 0.75, 0.5, 0.1649], ["Si", 0.125, 0.125, 0.1237], ["Si", 0.375, 0.375, 0.1237], ["Si", 0.125, 0.625, 0.1237], ["Si", 0.375, 0.875, 0.1237], ["Si", 0.625, 0.125, 0.1237], ["Si", 0.875, 0.375, 0.1237], ["Si", 0.625, 0.625, 0.1237], ["Si", 0.875, 0.875, 0.1237], ["Si", 0.0047, 0.9948, 0.0809], ["Si", 0.2513, 0.2496, 0.082], ["Si", 0.0013, 0.4974, 0.0829], ["Si", 0.2494, 0.7501, 0.081], ["Si", 0.5056, 0.9961, 0.083], ["Si", 0.7525, 0.2503, 0.0837], ["Si", 0.4955, 0.5053, 0.0807], ["Si", 0.7508, 0.7495, 0.0813], ["Si", 0.1215, 0.3697, 0.0409], ["Si", 0.3858, 0.1271, 0.0438], ["Si", 0.1302, 0.8739, 0.0369], ["Si", 0.367, 0.6264, 0.0366], ["Si", 0.6337, 0.383, 0.0439], ["Si", 0.8812, 0.1273, 0.0427], ["Si", 0.6219, 0.8679, 0.0386], ["Si", 0.882, 0.6268, 0.0419], ["Si", 0.983, 0.2635, 0.9966], ["Si", 0.2793, 0.9939, 0.0012], ["Si", 0.0212, 0.7221, 0.9962], ["Si", 0.2135, 0.5142, 0.9982], ["Si", 0.5257, 0.2453, 0.0038], ["Si", 0.7371, 0.0206, 0.0048], ["Si", 0.4703, 0.7742, 0.994], ["Si", 0.7776, 0.4834, 0.0018], ["Al", 0.2214, 0.2878, 0.6292], ["O", 0.8179, 0.9865, 0.5142], ["N", 0.5258, 0.1027, 0.6927], ["Al", 0.0146, 0.6809, 0.7126], ["O", 0.7772, 0.363, 0.8308], ["O", 0.2024, 0.8808, 0.8216], ["Al", 0.3071, 0.1746, 0.5509], ["Al", 0.9754, 0.2781, 0.5512], ["N", 0.3786, 0.8945, 0.978], ["O", 0.7122, 0.6868, 0.4512], ["Al", 0.9175, 0.8928, 0.4886], ["O", 0.9605, 0.1357, 0.5773], ["O", 0.6994, 0.9914, 0.5982], ["N", 0.7261, 0.4625, 0.5068], ["O", 0.0032, 0.5051, 0.8032], ["N", 0.3352, 0.8306, 0.7352], ["N", 0.7648, 0.2246, 0.9132], ["Al", 0.7031, 0.7109, 0.8456], ["N", 0.5273, 0.003, 0.7695], ["Al", 0.3629, 0.9161, 0.5539], ["N", 0.8828, 0.8643, 0.4352], ["Al", 0.289, 0.958, 0.861], ["Al", 0.2192, 0.7703, 0.7754], ["N", 0.6205, 0.6838, 0.5361], ["Al", 0.6133, 0.8901, 0.7972], ["Al", 0.9642, 0.4974, 0.6089], ["Al", 0.5493, 0.2021, 0.4874], ["Al", 0.3925, 0.3956, 0.7668], ["Al", 0.8981, 0.8717, 0.7761], ["Al", 0.0364, 0.6047, 0.9218], ["Al", 0.4601, 0.6149, 0.7892], ["Al", 0.2135, 0.942, 0.7189], ["Al", 0.6047, 0.1733, 0.9345], ["Al", 0.3499, 0.6512, 0.4932], ["O", 0.6024, 0.1806, 0.6213], ["O", 0.8113, 0.6043, 0.8272], ["Al", 0.5995, 0.1029, 0.5733], ["Al", 0.7827, 0.1369, 0.5005], ["O", 0.1506, 0.7289, 0.6054], ["N", 0.1072, 0.6064, 0.9747], ["Al", 0.8364, 0.9977, 0.8415], ["Al", 0.4559, 0.4291, 0.603], ["N", 0.5257, 0.7382, 0.9452], ["N", 0.6592, 0.2032, 0.5348], ["N", 0.0537, 0.0088, 0.4669], ["Al", 0.6456, 0.6001, 0.4898], ["N", 0.1518, 0.6391, 0.7405], ["O", 0.4078, 0.8328, 0.5982], ["Al", 0.4498, 0.6632, 0.8987], ["O", 0.6387, 0.5937, 0.6866], ["O", 0.7223, 0.5569, 0.963], ["O", 0.7228, 0.1061, 0.8351], ["O", 0.183, 0.2488, 0.4513], ["Al", 0.1072, 0.636, 0.4854], ["Al", 0.1186, 0.0008, 0.7919], ["N", 0.5303, 0.4545, 0.8028], ["Al", 0.7778, 0.505, 0.6958], ["O", 0.9802, 0.2064, 0.7274], ["Al", 0.4798, 0.5351, 0.6863], ["Al", 0.8612, 0.0332, 0.6054], ["Al", 0.8346, 0.2187, 0.6967], ["N", 0.8626, 0.3817, 0.4233], ["N", 0.9589, 0.0295, 0.804], ["O", 0.8963, 0.983, 0.8917], ["N", 0.2863, 0.6396, 0.8097], ["N", 0.8169, 0.0757, 0.6625], ["N", 0.4855, 0.3854, 0.6598], ["O", 0.3369, 0.3295, 0.5857], ["N", 0.0085, 0.2095, 0.9441], ["Al", 0.3041, 0.6608, 0.716], ["Al", 0.8157, 0.3622, 0.4754], ["N", 0.3546, 0.3884, 0.4342], ["N", 0.2267, 0.7463, 0.4644], ["Al", 0.163, 0.5167, 0.7819], ["Al", 0.0155, 0.7702, 0.5707], ["Al", 0.4772, 0.94, 0.7188], ["Al", 0.7083, 0.2415, 0.8605], ["Al", 0.8774, 0.5838, 0.7797], ["O", 0.6172, 0.6854, 0.6122], ["N", 0.004, 0.9214, 0.6], ["O", 0.3039, 0.2463, 0.9041], ["O", 0.5465, 0.2876, 0.8687], ["Al", 0.4176, 0.2426, 0.692], ["O", 0.3907, 0.5712, 0.5871], ["N", 0.9208, 0.5718, 0.676], ["O", 0.1831, 0.0339, 0.8899], ["O", 0.7766, 0.8098, 0.6648], ["N", 0.2173, 0.9893, 0.5375], ["Al", 0.8691, 0.9302, 0.6869], ["O", 0.022, 0.5461, 0.4534], ["N", 0.8778, 0.3836, 0.5805], ["Al", 0.6324, 0.0411, 0.652], ["O", 0.8425, 0.971, 0.7378], ["Al", 0.2791, 0.3545, 0.4841], ["N", 0.2495, 0.2574, 0.6824], ["Al", 0.1106, 0.8578, 0.6387], ["N", 0.5336, 0.8688, 0.6723], ["O", 0.5022, 0.0654, 0.4622], ["N", 0.5059, 0.2958, 0.956], ["N", 0.0313, 0.7769, 0.5151], ["N", 0.4524, 0.2453, 0.7522], ["O", 0.3733, 0.8928, 0.427], ["N", 0.8747, 0.3729, 0.9842], ["Al", 0.0708, 0.1806, 0.4834], ["Al", 0.4281, 0.1654, 0.8781], ["O", 0.7784, 0.4869, 0.7509], ["O", 0.4033, 0.4967, 0.8954], ["O", 0.4818, 0.5781, 0.4659], ["N", 0.7421, 0.2217, 0.751], ["O", 0.6366, 0.1278, 0.988], ["O", 0.2072, 0.1471, 0.6005], ["N", 0.7007, 0.2264, 0.4568], ["Al", 0.4493, 0.9008, 0.9262], ["Al", 0.2363, 0.7222, 0.8559], ["Al", 0.1757, 0.1517, 0.9252], ["Al", 0.2511, 0.6018, 0.6181], ["Al", 0.7224, 0.3685, 0.5522], ["O", 0.2713, 0.4288, 0.9639], ["O", 0.76, 0.3517, 0.674], ["Al", 0.8817, 0.1236, 0.7638], ["O", 0.4428, 0.0617, 0.5614], ["O", 0.9561, 0.7576, 0.9504], ["N", 0.9401, 0.4784, 0.9001], ["Al", 0.1583, 0.8918, 0.4944], ["Al", 0.3833, 0.822, 0.6506], ["O", 0.2153, 0.0925, 0.9719], ["O", 0.3878, 0.7673, 0.5288], ["Al", 0.5906, 0.1481, 0.7429], ["O", 0.9068, 0.7191, 0.754], ["O", 0.3958, 0.2559, 0.5083], ["N", 0.3486, 0.6521, 0.6625], ["N", 0.1534, 0.2728, 0.5311], ["Al", 0.8874, 0.348, 0.9296], ["N", 0.5998, 0.6053, 0.8767], ["N", 0.1425, 0.4616, 0.6081], ["Al", 0.8987, 0.4776, 0.8476], ["O", 0.2432, 0.9159, 0.6638], ["O", 0.5642, 0.7367, 0.8045], ["O", 0.7589, 0.7633, 0.8999], ["Al", 0.2069, 0.4216, 0.5561], ["N", 0.2377, 0.5217, 0.5104], ["Al", 0.6326, 0.7416, 0.661], ["N", 0.7686, 0.8581, 0.8172], ["Al", 0.3761, 0.3711, 0.9311], ["Al", 0.1722, 0.2464, 0.733], ["N", 0.3622, 0.8106, 0.8831], ["N", 0.2239, 0.0831, 0.7556], ["O", 0.3668, 0.0864, 0.8344], ["O", 0.093, 0.8792, 0.7551], ["Al", 0.6348, 0.3273, 0.6393], ["N", 0.8954, 0.6631, 0.5935], ["N", 0.4181, 0.5518, 0.7378], ["Al", 0.6908, 0.378, 0.782], ["Al", 0.8585, 0.8599, 0.9253], ["Al", 0.6665, 0.6531, 0.9267], ["N", 0.919, 0.2425, 0.4998], ["O", 0.6156, 0.4119, 0.5923], ["Al", 0.8971, 0.715, 0.6471], ["Al", 0.88, 0.107, 0.9271], ["N", 0.2235, 0.3667, 0.7702], ["N", 0.0048, 0.8188, 0.6789], ["O", 0.8121, 0.9834, 0.9607], ["Al", 0.1013, 0.0466, 0.5762], ["N", 0.5107, 0.0512, 0.9091], ["Al", 0.4914, 0.7054, 0.5708], ["Al", 0.5282, 0.4571, 0.859], ["O", 0.1137, 0.6764, 0.8833], ["Al", 0.7321, 0.6603, 0.5741], ["Al", 0.3806, 0.1118, 0.7802]]}, "structure_after_r2scan": {"lattice_angstrom": [[10.88, 0.0, 0.0], [0.0, 10.88, 0.0], [0.0, 0.0, 32.987]], "sites_fractional": [["Si", 0.9844, 0.9678, 0.4163], ["Si", 0.2588, 0.2806, 0.4062], ["Si", 0.9672, 0.4834, 0.4098], ["Si", 0.2714, 0.7796, 0.4137], ["Si", 0.4752, 0.9947, 0.4168], ["Si", 0.7547, 0.2645, 0.4082], ["Si", 0.46, 0.4894, 0.4183], ["Si", 0.7703, 0.7607, 0.4139], ["Si", 0.1156, 0.3845, 0.3684], ["Si", 0.3711, 0.1284, 0.3719], ["Si", 0.1245, 0.8756, 0.3718], ["Si", 0.3719, 0.6309, 0.3731], ["Si", 0.6124, 0.3841, 0.3738], ["Si", 0.8765, 0.1194, 0.3741], ["Si", 0.6245, 0.8807, 0.377], ["Si", 0.871, 0.6292, 0.369], ["Si", 0.9978, 0.2458, 0.3301], ["Si", 0.2489, 0.0015, 0.33], ["Si", 0.0016, 0.7496, 0.3294], ["Si", 0.2501, 0.5047, 0.3296], ["Si", 0.4981, 0.2525, 0.3306], ["Si", 0.7489, 0.9981, 0.3316], ["Si", 0.5039, 0.7538, 0.3321], ["Si", 0.7448, 0.5001, 0.3302], ["Si", 0.125, 0.125, 0.2886], ["Si", 0.375, 0.375, 0.2886], ["Si", 0.125, 0.625, 0.2886], ["Si", 0.375, 0.875, 0.2886], ["Si", 0.625, 0.125, 0.2886], ["Si", 0.875, 0.375, 0.2886], ["Si", 0.625, 0.625, 0.2886], ["Si", 0.875, 0.875, 0.2886], ["Si", 0.0, 0.0, 0.2474], ["Si", 0.25, 0.25, 0.2474], ["Si", 0.0, 0.5, 0.2474], ["Si", 0.25, 0.75, 0.2474], ["Si", 0.5, 0.0, 0.2474], ["Si", 0.75, 0.25, 0.2474], ["Si", 0.5, 0.5, 0.2474], ["Si", 0.75, 0.75, 0.2474], ["Si", 0.125, 0.375, 0.2061], ["Si", 0.375, 0.125, 0.2061], ["Si", 0.125, 0.875, 0.2061], ["Si", 0.375, 0.625, 0.2061], ["Si", 0.625, 0.375, 0.2061], ["Si", 0.875, 0.125, 0.2061], ["Si", 0.625, 0.875, 0.2061], ["Si", 0.875, 0.625, 0.2061], ["Si", 0.0, 0.25, 0.1649], ["Si", 0.25, 0.0, 0.1649], ["Si", 0.0, 0.75, 0.1649], ["Si", 0.25, 0.5, 0.1649], ["Si", 0.5, 0.25, 0.1649], ["Si", 0.75, 0.0, 0.1649], ["Si", 0.5, 0.75, 0.1649], ["Si", 0.75, 0.5, 0.1649], ["Si", 0.125, 0.125, 0.1237], ["Si", 0.375, 0.375, 0.1237], ["Si", 0.125, 0.625, 0.1237], ["Si", 0.375, 0.875, 0.1237], ["Si", 0.625, 0.125, 0.1237], ["Si", 0.875, 0.375, 0.1237], ["Si", 0.625, 0.625, 0.1237], ["Si", 0.875, 0.875, 0.1237], ["Si", 0.0061, 0.9924, 0.081], ["Si", 0.2534, 0.2473, 0.0821], ["Si", 0.0025, 0.4953, 0.0827], ["Si", 0.2503, 0.7482, 0.0806], ["Si", 0.5061, 0.9955, 0.0826], ["Si", 0.753, 0.2492, 0.0834], ["Si", 0.4973, 0.5024, 0.0806], ["Si", 0.7528, 0.7469, 0.0813], ["Si", 0.123, 0.3654, 0.0406], ["Si", 0.3852, 0.1242, 0.0426], ["Si", 0.1304, 0.8714, 0.0359], ["Si", 0.3674, 0.6215, 0.0361], ["Si", 0.6325, 0.3784, 0.0425], ["Si", 0.882, 0.1239, 0.0425], ["Si", 0.6214, 0.8621, 0.0383], ["Si", 0.8817, 0.6225, 0.041], ["Si", 0.9836, 0.2592, 0.9966], ["Si", 0.2805, 0.9894, 0.0002], ["Si", 0.0248, 0.715, 0.9963], ["Si", 0.2161, 0.5075, 0.9976], ["Si", 0.5268, 0.2384, 0.0024], ["Si", 0.7365, 0.0152, 0.0061], ["Si", 0.4693, 0.7693, 0.9938], ["Si", 0.7785, 0.4772, 0.0013], ["Al", 0.2192, 0.274, 0.6278], ["O", 0.8166, 0.9781, 0.5121], ["N", 0.5209, 0.0859, 0.6913], ["Al", 0.0115, 0.6752, 0.7132], ["O", 0.7733, 0.3657, 0.8298], ["O", 0.2018, 0.8657, 0.8192], ["Al", 0.3055, 0.1594, 0.549], ["Al", 0.9754, 0.2642, 0.5503], ["N", 0.3798, 0.8896, 0.9766], ["O", 0.7138, 0.6762, 0.4496], ["Al", 0.9161, 0.8832, 0.4869], ["O", 0.9602, 0.1234, 0.5774], ["O", 0.7006, 0.9783, 0.5972], ["N", 0.7281, 0.4557, 0.5077], ["O", 0.9989, 0.4958, 0.8014], ["N", 0.34, 0.8144, 0.7326], ["N", 0.7669, 0.2129, 0.9113], ["Al", 0.7052, 0.7045, 0.8486], ["N", 0.5213, 0.9917, 0.7687], ["Al", 0.3626, 0.9024, 0.5531], ["N", 0.8821, 0.857, 0.4333], ["Al", 0.2838, 0.9469, 0.8596], ["Al", 0.2209, 0.7563, 0.773], ["N", 0.6205, 0.6784, 0.5343], ["Al", 0.596, 0.8743, 0.7978], ["Al", 0.9648, 0.4842, 0.6068], ["Al", 0.5493, 0.1929, 0.4861], ["Al", 0.3865, 0.3808, 0.7659], ["Al", 0.8692, 0.859, 0.7774], ["Al", 0.0377, 0.5985, 0.9218], ["Al", 0.454, 0.5992, 0.7872], ["Al", 0.2197, 0.9293, 0.7172], ["Al", 0.6067, 0.1616, 0.9331], ["Al", 0.3497, 0.6401, 0.4914], ["O", 0.601, 0.1652, 0.6204], ["O", 0.8147, 0.6049, 0.8274], ["Al", 0.6006, 0.0892, 0.5719], ["Al", 0.7821, 0.1284, 0.4986], ["O", 0.1489, 0.7156, 0.6049], ["N", 0.111, 0.6011, 0.9739], ["Al", 0.8421, 0.9841, 0.843], ["Al", 0.4557, 0.4138, 0.6019], ["N", 0.5221, 0.7291, 0.9442], ["N", 0.6592, 0.1929, 0.5338], ["N", 0.0533, 0.9992, 0.4659], ["Al", 0.6466, 0.5924, 0.4885], ["N", 0.1506, 0.6248, 0.7386], ["O", 0.4077, 0.8183, 0.5974], ["Al", 0.4475, 0.6525, 0.8986], ["O", 0.6349, 0.5765, 0.6849], ["O", 0.7212, 0.5459, 0.9616], ["O", 0.7704, 0.1205, 0.8267], ["O", 0.1835, 0.2405, 0.4501], ["Al", 0.1063, 0.6272, 0.4843], ["Al", 0.1128, 0.9779, 0.7876], ["N", 0.5241, 0.4417, 0.8015], ["Al", 0.7759, 0.4907, 0.6954], ["O", 0.966, 0.1875, 0.7325], ["Al", 0.4769, 0.5176, 0.6849], ["Al", 0.8617, 0.0204, 0.6058], ["Al", 0.8282, 0.2007, 0.6997], ["N", 0.8606, 0.3766, 0.4225], ["N", 0.9547, 0.9942, 0.8015], ["O", 0.8965, 0.9727, 0.8929], ["N", 0.2827, 0.6256, 0.8076], ["N", 0.8144, 0.0616, 0.6627], ["N", 0.4809, 0.3676, 0.6586], ["O", 0.3356, 0.3161, 0.5847], ["N", 0.0103, 0.204, 0.943], ["Al", 0.302, 0.6443, 0.7139], ["Al", 0.8163, 0.3559, 0.4748], ["N", 0.3559, 0.3798, 0.4324], ["N", 0.2267, 0.7367, 0.4632], ["Al", 0.1588, 0.5053, 0.7809], ["Al", 0.0135, 0.7579, 0.5696], ["Al", 0.4787, 0.9234, 0.7178], ["Al", 0.7166, 0.2372, 0.8589], ["Al", 0.8716, 0.5743, 0.7791], ["O", 0.618, 0.6685, 0.6104], ["N", 0.0032, 0.9087, 0.5989], ["O", 0.3041, 0.2376, 0.9015], ["O", 0.5516, 0.2738, 0.8651], ["Al", 0.4109, 0.2265, 0.6908], ["O", 0.3916, 0.5565, 0.5858], ["N", 0.9184, 0.5615, 0.6774], ["O", 0.1778, 0.0277, 0.8867], ["O", 0.7719, 0.7948, 0.6642], ["N", 0.2178, 0.9776, 0.5367], ["Al", 0.8603, 0.9155, 0.6883], ["O", 0.0193, 0.539, 0.4528], ["N", 0.8781, 0.3702, 0.5794], ["Al", 0.6308, 0.0248, 0.6508], ["O", 0.814, 0.9534, 0.7384], ["Al", 0.2812, 0.3451, 0.4821], ["N", 0.2424, 0.2415, 0.6815], ["Al", 0.1062, 0.8441, 0.6381], ["N", 0.5334, 0.8549, 0.6706], ["O", 0.504, 0.0576, 0.4604], ["N", 0.5063, 0.2841, 0.9534], ["N", 0.03, 0.7671, 0.514], ["N", 0.4436, 0.2312, 0.7501], ["O", 0.3726, 0.8864, 0.426], ["N", 0.8756, 0.367, 0.983], ["Al", 0.0707, 0.1712, 0.4818], ["Al", 0.4287, 0.1553, 0.8768], ["O", 0.7712, 0.4794, 0.7505], ["O", 0.4035, 0.4852, 0.8935], ["O", 0.4824, 0.5681, 0.4646], ["N", 0.7285, 0.2157, 0.7505], ["O", 0.6369, 0.1206, 0.9867], ["O", 0.2069, 0.1334, 0.5995], ["N", 0.6994, 0.2226, 0.4562], ["Al", 0.449, 0.8912, 0.9252], ["Al", 0.2349, 0.7106, 0.8539], ["Al", 0.1743, 0.1437, 0.9232], ["Al", 0.2508, 0.5886, 0.6162], ["Al", 0.7219, 0.355, 0.5517], ["O", 0.2727, 0.4227, 0.9624], ["O", 0.7579, 0.3357, 0.6742], ["Al", 0.8584, 0.1157, 0.7723], ["O", 0.4437, 0.0475, 0.56], ["O", 0.9581, 0.7496, 0.95], ["N", 0.9425, 0.4707, 0.8992], ["Al", 0.1572, 0.8815, 0.4931], ["Al", 0.3823, 0.8069, 0.6497], ["O", 0.2194, 0.083, 0.9685], ["O", 0.3862, 0.7544, 0.528], ["Al", 0.5822, 0.1357, 0.7416], ["O", 0.9023, 0.7126, 0.755], ["O", 0.3949, 0.2444, 0.507], ["N", 0.3489, 0.636, 0.6607], ["N", 0.1523, 0.2585, 0.5302], ["Al", 0.8906, 0.3407, 0.9289], ["N", 0.5984, 0.5974, 0.8759], ["N", 0.1422, 0.4482, 0.6066], ["Al", 0.8995, 0.4754, 0.8473], ["O", 0.2414, 0.9001, 0.6624], ["O", 0.5546, 0.7217, 0.7995], ["O", 0.7579, 0.7554, 0.901], ["Al", 0.2077, 0.4072, 0.5543], ["N", 0.2377, 0.5092, 0.5087], ["Al", 0.6298, 0.7249, 0.6593], ["N", 0.7488, 0.8549, 0.8205], ["Al", 0.375, 0.3607, 0.9301], ["Al", 0.1681, 0.2311, 0.7332], ["N", 0.3604, 0.8004, 0.8811], ["N", 0.2209, 0.0692, 0.7542], ["O", 0.3653, 0.0743, 0.8334], ["O", 0.1039, 0.8619, 0.7496], ["Al", 0.6329, 0.3109, 0.6392], ["N", 0.895, 0.6483, 0.5927], ["N", 0.4136, 0.5337, 0.7359], ["Al", 0.683, 0.3705, 0.7812], ["Al", 0.8569, 0.8515, 0.9273], ["Al", 0.6629, 0.6445, 0.9272], ["N", 0.919, 0.2334, 0.4986], ["O", 0.6155, 0.3964, 0.5923], ["Al", 0.8931, 0.7003, 0.6469], ["Al", 0.8823, 0.0985, 0.9285], ["N", 0.2179, 0.3543, 0.7691], ["N", 0.9976, 0.8073, 0.6776], ["O", 0.8117, 0.9762, 0.9614], ["Al", 0.1009, 0.0337, 0.5752], ["N", 0.5149, 0.0393, 0.906], ["Al", 0.4918, 0.6926, 0.5695], ["Al", 0.5285, 0.4469, 0.8579], ["O", 0.1109, 0.6671, 0.8812], ["Al", 0.732, 0.643, 0.5714], ["Al", 0.3748, 0.0982, 0.7793]]}, "definitions": "The barrier for holes is the channel's valence edge less the insulator's, and that for electrons is the insulator's conduction edge less the channel's. By our own rule, the glass's valence edge passes over one filled level for every 20 anions, which in oxides usually puts it 0.2 to 0.7 eV under the highest, and with nitrogen can put it further. Its conduction edge passes over up to as many empty levels that are spread over fewer than ten atoms.", "run_times": ["r²SCAN and HSE06 on the channel's crystal in our DFT code (8 atoms): 26 s on 16 vCPUs (Intel Xeon).", "melt, quench and vibrations of the glass with PET-MAD, 6 runs (132 atoms): 2,852 to 2,933 s each on 4 vCPUs (AMD EPYC).", "r²SCAN relaxation of the glass in our DFT code, 6 runs (132 atoms): 133 to 817 s each on 16 vCPUs (AMD EPYC, Intel Xeon).", "levels of the glass in our DFT code, once with HSE06 and twice with dielectric-dependent PBE0, 6 runs (132 atoms): 118 to 254 s each on 16 vCPUs (AMD EPYC, Intel Xeon).", "melt and quench of the insulator on the channel with PET-MAD, 10 runs (257 atoms): 627 to 2,092 s each on 16 vCPUs (AMD EPYC, Intel Xeon).", "r²SCAN relaxation of the stack in our DFT code, 10 runs (257 atoms): 96 to 181 s each on 16 vCPUs (AMD EPYC, Intel Xeon)."]}